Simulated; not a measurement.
{"formula": "V4AuC2As", "space_group": "P-6m2", "property": "Mössbauer parameters", "of": {"nucleus": "197Au"}, "method": {"name": "r²SCAN", "program": "dft", "known_error": "Those of linear gold(I) were 11 to 38% too small, and those of square-planar gold(III) up to 1.9 mm/s off, most of all where the measured one is near zero. These runs use the DFT code's usual PAW data, as the ground state did."}, "notes": ["The hyperfine field rests on the calculated magnetic order, leaves out its orbital and dipolar parts, which can be as large, and isn't given as a value. It has hardly been tested at this nucleus, and may be several times off.", "Spin–orbit coupling is left out, which can move the gradients at and beside Au. In our tests it moved some heavy elements' by next to nothing, and Bi's in Bi₂Se₃ by over half.", "The gradients are those of the magnetic state, whose order, uneven filling of the orbitals or slight distortion can give a site a gradient or an asymmetry that the structure's symmetry forbids.", "The line was fitted to shifts from −1.47 to +2.45 mm/s, so one outside that range may be further off."], "caution": "The crystal's structure or ground state is in some doubt; see the notes after the results.", "structure": {"cell": {"a": 3.033, "c": 12.174}, "sites": [["V", "2g", 0, 0, 0.3519], ["V", "2h", "1/3", "2/3", 0.1806], ["Au", "1a", 0, 0, 0], ["C", "2i", "2/3", "1/3", 0.2624], ["As", "1d", "1/3", "2/3", 0.5]], "relaxed_in": "r²SCAN", "starting_structure": "a calculated one from the Open Quantum Materials Database"}, "values": {"sites": {"Au": {"isomer_shift_mm_per_s": null, "quadrupole_splitting_mm_per_s": -2.26, "Vzz_1e21_V_per_m2": -21.3, "asymmetry": 0, "Vzz_axis": "along c", "contact_hyperfine_field_T": null}}}, "ground_state": {"method": "r²SCAN", "program": "dft", "energy_above_hull_meV_per_atom": 52, "magnetic_order": "ferromagnetic", "kind_of_order_is_decided_in_this_method": false}, "notes_on_the_results": {"notes": ["The parameters are for atoms at rest. Velocities are for the γ ray of 77.3 keV. The splitting has the sign of eQVzz, for the ground level's tabulated quadrupole moment Q of +547 mb (Stone, IAEA, INDC(NDS)-0833, 2021).", "At Au the isomer shift comes out as +3.31 mm/s.", "At Au the calculation gives a contact hyperfine field of +26.1 T, counted as positive along the crystal's net spin moment.", "By Löwdin's projections in the DFT code, Au's d orbitals hold 9.62 electrons, and dxy + dx²−y² − (dxz + dyz)/2 − dz² is +0.07, with z along the axis of Vzz. These counts move charge from anions to cations, so they compare only between sites with like neighbours, and to about 0.03 electron. A positive imbalance makes Vzz more positive, but uneven p orbitals, which aren't counted, often outweigh it.", "The isomer shift is against a source in Pt, from the density at the nucleus by a straight line that is fitted to the measured shifts of 12 sites. It misses those by nearly a fifth of their range, so the shift isn't given as a value.", "The remaining notes are on the crystal's structure and ground state.", "The magnetic order is undecided, since the lowest states are too close to rank with confidence. DFT often gives a metal weak moments that the real one lacks, so this one's may not be real."]}, "run_times": {"this_property": ["r²SCAN single point with electric field gradients (8 atoms, 5,103 k-points, spin-polarised): 6.0 min on 4 vCPUs (Intel Xeon).", "r²SCAN single point with electric field gradients on a coarser k-mesh as a check (8 atoms, 2,646 k-points, spin-polarised): 2.0 min on 4 vCPUs (Intel Xeon).", "r²SCAN single point (8 atoms, 1,024 k-points, spin-polarised): 1.8 min on 4 vCPUs (AMD EPYC).", "Together these used 39 vCPU-minutes."]}}